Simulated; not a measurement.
{"formula": "Sr4Zr4O11", "space_group": "Pm", "property": "shifts of the vibrations at Γ with pressure", "method": {"name": "harmonic modes at Γ, from force constants by perturbation theory in r²SCAN, in cells with 1% less and more volume, with the shape and atoms relaxed", "program": "The DFT code, with our own scripts for the modes and their slopes", "known_error": "In our tests on 14 insulators without moments, half of 62 measured slopes, all under 10 cm⁻¹ per GPa, were met within 0.4, and nine in ten within 1.1."}, "notes": ["A Grüneisen parameter is −d ln ν/d ln V, and a slope is that times the frequency over the bulk modulus, both at zero pressure and 0 K.", "In our tests, two codes' Grüneisen parameters differed by up to 0.15 for lines above 170 cm⁻¹, and mostly by up to 0.4 for those from 90 to 150, and none under 90 was compared. For a line near 90 cm⁻¹ that pressure softens fast, they were −5.9 and −4.4.", "Polar modes are taken at their transverse frequencies.", "The cell's angles change too, so the axes' changes needn't add up to the volume's."], "caution": "The crystal's structure or ground state is in some doubt; see the notes after the results.", "structure": {"cell": {"a": 5.8, "b": 8.219, "c": 5.841, "beta": 90.09}, "sites": [["Sr", "1a", 0, 0, 0], ["Sr", "1a", 0.4911, 0, 0.5046], ["Sr", "1b", 0.4974, 0.5, 0.4575], ["Sr", "1b", 0.9775, 0.5, 0.942], ["Zr", "2c", 0.4949, 0.2492, 0.9752], ["Zr", "2c", 0.9938, 0.2507, 0.4728], ["O", "1a", 0.5713, 0, 0.9492], ["O", "1a", 0.9277, 0, 0.4508], ["O", "1b", 0.0622, 0.5, 0.492], ["O", "2c", 0.2116, 0.2134, 0.7583], ["O", "2c", 0.2835, 0.2164, 0.2567], ["O", "2c", 0.7112, 0.2834, 0.6877], ["O", "2c", 0.7797, 0.2866, 0.1867]], "relaxed_in": "r²SCAN", "starting_structure": "a calculated one from the Open Quantum Materials Database"}, "values": {"highest_mode_slope_cm-1_per_GPa": 6.7, "highest_mode_gruneisen_parameter": 1.18, "least_gruneisen_parameter_of_modes_from_50_cm-1": 0.4, "modes": [{"frequency_cm-1": 87, "symmetry": "A′", "allowed_in": "Raman and infrared", "gruneisen_parameter": 3.4, "slope_cm-1_per_GPa": 2.1, "kinetic_energy_and_motion": "Sr 60%, O 33%"}, {"frequency_cm-1": 93, "symmetry": "A′", "allowed_in": "Raman and infrared", "gruneisen_parameter": 2.0, "slope_cm-1_per_GPa": 1.4, "kinetic_energy_and_motion": "Sr 61%, O 32%"}, {"frequency_cm-1": 93, "symmetry": "A″", "allowed_in": "Raman and infrared", "gruneisen_parameter": 1.8, "slope_cm-1_per_GPa": 1.2, "kinetic_energy_and_motion": "Sr 67%, Zr 20%"}, {"frequency_cm-1": 96, "symmetry": "A′", "allowed_in": "Raman and infrared", "gruneisen_parameter": 2.1, "slope_cm-1_per_GPa": 1.5, "kinetic_energy_and_motion": "Sr 75%, O 16%"}, {"frequency_cm-1": 102, "symmetry": "A′", "allowed_in": "Raman and infrared", "gruneisen_parameter": 2.2, "slope_cm-1_per_GPa": 1.6, "kinetic_energy_and_motion": "Sr 94%"}, {"frequency_cm-1": 108, "symmetry": "A″", "allowed_in": "Raman and infrared", "gruneisen_parameter": 2.9, "slope_cm-1_per_GPa": 2.2, "kinetic_energy_and_motion": "O 41%, Zr 40%, Sr 19%"}, {"frequency_cm-1": 109, "symmetry": "A′", "allowed_in": "Raman and infrared", "gruneisen_parameter": 2.8, "slope_cm-1_per_GPa": 2.2, "kinetic_energy_and_motion": "Sr 84%"}, {"frequency_cm-1": 119, "symmetry": "A″", "allowed_in": "Raman and infrared", "gruneisen_parameter": 1.9, "slope_cm-1_per_GPa": 1.6, "kinetic_energy_and_motion": "Zr 46%, Sr 31%, O 23%"}, {"frequency_cm-1": 125, "symmetry": "A″", "allowed_in": "Raman and infrared", "gruneisen_parameter": 2.9, "slope_cm-1_per_GPa": 2.6, "kinetic_energy_and_motion": "Sr 68%, O 25%"}, {"frequency_cm-1": 132, "symmetry": "A″", "allowed_in": "Raman and infrared", "gruneisen_parameter": 1.8, "slope_cm-1_per_GPa": 1.8, "kinetic_energy_and_motion": "O 54%, Sr 28%, Zr 18%"}, {"frequency_cm-1": 133, "symmetry": "A″", "allowed_in": "Raman and infrared", "gruneisen_parameter": 2.5, "slope_cm-1_per_GPa": 2.4, "kinetic_energy_and_motion": "Zr 41%, Sr 30%, O 28%"}, {"frequency_cm-1": 133, "symmetry": "A′", "allowed_in": "Raman and infrared", "gruneisen_parameter": 2.2, "slope_cm-1_per_GPa": 2.1, "kinetic_energy_and_motion": "O 54%, Sr 42%"}, {"frequency_cm-1": 136, "symmetry": "A′", "allowed_in": "Raman and infrared", "gruneisen_parameter": 2.9, "slope_cm-1_per_GPa": 2.8, "kinetic_energy_and_motion": "Sr 88%"}, {"frequency_cm-1": 142, "symmetry": "A′", "allowed_in": "Raman and infrared", "gruneisen_parameter": 2.7, "slope_cm-1_per_GPa": 2.7, "kinetic_energy_and_motion": "Sr 55%, O 34%"}, {"frequency_cm-1": 147, "symmetry": "A′", "allowed_in": "Raman and infrared", "gruneisen_parameter": 2.2, "slope_cm-1_per_GPa": 2.3, "kinetic_energy_and_motion": "O 61%, Sr 30%"}, {"frequency_cm-1": 149, "symmetry": "A″", "allowed_in": "Raman and infrared", "gruneisen_parameter": 0.9, "slope_cm-1_per_GPa": 1.0, "kinetic_energy_and_motion": "Zr 77%, Sr 19%"}, {"frequency_cm-1": 155, "symmetry": "A″", "allowed_in": "Raman and infrared", "gruneisen_parameter": 1.6, "slope_cm-1_per_GPa": 1.8, "kinetic_energy_and_motion": "Sr 71%, Zr 19%"}, {"frequency_cm-1": 164, "symmetry": "A′", "allowed_in": "Raman and infrared", "gruneisen_parameter": 2.1, "slope_cm-1_per_GPa": 2.5, "kinetic_energy_and_motion": "Sr 66%, O 32%"}, {"frequency_cm-1": 178, "symmetry": "A′", "allowed_in": "Raman and infrared", "gruneisen_parameter": 1.53, "slope_cm-1_per_GPa": 2.0, "kinetic_energy_and_motion": "Zr 62%, O 27%"}, {"frequency_cm-1": 192, "symmetry": "A″", "allowed_in": "Raman and infrared", "gruneisen_parameter": 0.64, "slope_cm-1_per_GPa": 0.9, "kinetic_energy_and_motion": "O 81%, Zr 19%"}, {"frequency_cm-1": 192, "symmetry": "A′", "allowed_in": "Raman and infrared", "gruneisen_parameter": 1.57, "slope_cm-1_per_GPa": 2.2, "kinetic_energy_and_motion": "Zr 49%, O 44%"}, {"frequency_cm-1": 203, "symmetry": "A′", "allowed_in": "Raman and infrared", "gruneisen_parameter": 0.88, "slope_cm-1_per_GPa": 1.3, "kinetic_energy_and_motion": "O 77%, Zr 21%"}, {"frequency_cm-1": 214, "symmetry": "A′", "allowed_in": "Raman and infrared", "gruneisen_parameter": 0.9, "slope_cm-1_per_GPa": 1.4, "kinetic_energy_and_motion": "O 72%, Zr 22%"}, {"frequency_cm-1": 218, "symmetry": "A″", "allowed_in": "Raman and infrared", "gruneisen_parameter": 1.07, "slope_cm-1_per_GPa": 1.7, "kinetic_energy_and_motion": "Zr 53%, O 40%"}, {"frequency_cm-1": 227, "symmetry": "A′", "allowed_in": "Raman and infrared", "gruneisen_parameter": 1.22, "slope_cm-1_per_GPa": 2.0, "kinetic_energy_and_motion": "O 66%, Zr 27%"}, {"frequency_cm-1": 227, "symmetry": "A″", "allowed_in": "Raman and infrared", "gruneisen_parameter": 1.57, "slope_cm-1_per_GPa": 2.6, "kinetic_energy_and_motion": "O 70%, Zr 27%"}, {"frequency_cm-1": 237, "symmetry": "A″", "allowed_in": "Raman and infrared", "gruneisen_parameter": 1.88, "slope_cm-1_per_GPa": 3.2, "kinetic_energy_and_motion": "O 69%, Zr 27%"}, {"frequency_cm-1": 247, "symmetry": "A′", "allowed_in": "Raman and infrared", "gruneisen_parameter": 1.17, "slope_cm-1_per_GPa": 2.1, "kinetic_energy_and_motion": "O 74%, Zr 21%"}, {"frequency_cm-1": 255, "symmetry": "A′", "allowed_in": "Raman and infrared", "gruneisen_parameter": 2.22, "slope_cm-1_per_GPa": 4.1, "kinetic_energy_and_motion": "O 82%"}, {"frequency_cm-1": 270, "symmetry": "A′", "allowed_in": "Raman and infrared", "gruneisen_parameter": 1.62, "slope_cm-1_per_GPa": 3.1, "kinetic_energy_and_motion": "O 52%, Zr 41%"}, {"frequency_cm-1": 273, "symmetry": "A″", "allowed_in": "Raman and infrared", "gruneisen_parameter": 0.77, "slope_cm-1_per_GPa": 1.5, "kinetic_energy_and_motion": "O 92%"}, {"frequency_cm-1": 296, "symmetry": "A″", "allowed_in": "Raman and infrared", "gruneisen_parameter": 1.6, "slope_cm-1_per_GPa": 3.4, "kinetic_energy_and_motion": "O 92%"}, {"frequency_cm-1": 297, "symmetry": "A′", "allowed_in": "Raman and infrared", "gruneisen_parameter": 1.56, "slope_cm-1_per_GPa": 3.4, "kinetic_energy_and_motion": "O 85%"}, {"frequency_cm-1": 308, "symmetry": "A′", "allowed_in": "Raman and infrared", "gruneisen_parameter": 1.37, "slope_cm-1_per_GPa": 3.0, "kinetic_energy_and_motion": "O 52%, Zr 47%"}, {"frequency_cm-1": 314, "symmetry": "A″", "allowed_in": "Raman and infrared", "gruneisen_parameter": 1.37, "slope_cm-1_per_GPa": 3.1, "kinetic_energy_and_motion": "Zr 77%, O 22%"}, {"frequency_cm-1": 321, "symmetry": "A″", "allowed_in": "Raman and infrared", "gruneisen_parameter": 1.37, "slope_cm-1_per_GPa": 3.2, "kinetic_energy_and_motion": "Zr 76%, O 24%"}, {"frequency_cm-1": 331, "symmetry": "A′", "allowed_in": "Raman and infrared", "gruneisen_parameter": 0.89, "slope_cm-1_per_GPa": 2.1, "kinetic_energy_and_motion": "O 57%, Zr 40%"}, {"frequency_cm-1": 352, "symmetry": "A′", "allowed_in": "Raman and infrared", "gruneisen_parameter": 0.99, "slope_cm-1_per_GPa": 2.5, "kinetic_energy_and_motion": "O 75%, Zr 23%"}, {"frequency_cm-1": 367, "symmetry": "A′", "allowed_in": "Raman and infrared", "gruneisen_parameter": 0.4, "slope_cm-1_per_GPa": 1.1, "kinetic_energy_and_motion": "O 71%, Zr 24%"}, {"frequency_cm-1": 384, "symmetry": "A′", "allowed_in": "Raman and infrared", "gruneisen_parameter": 0.68, "slope_cm-1_per_GPa": 1.9, "kinetic_energy_and_motion": "O 77%, Zr 21%"}, {"frequency_cm-1": 398, "symmetry": "A″", "allowed_in": "Raman and infrared", "gruneisen_parameter": 0.74, "slope_cm-1_per_GPa": 2.1, "kinetic_energy_and_motion": "O 99%"}, {"frequency_cm-1": 430, "symmetry": "A′", "allowed_in": "Raman and infrared", "gruneisen_parameter": 0.89, "slope_cm-1_per_GPa": 2.8, "kinetic_energy_and_motion": "O 100%"}, {"frequency_cm-1": 440, "symmetry": "A′", "allowed_in": "Raman and infrared", "gruneisen_parameter": 0.75, "slope_cm-1_per_GPa": 2.4, "kinetic_energy_and_motion": "O 67%, Zr 33%"}, {"frequency_cm-1": 465, "symmetry": "A″", "allowed_in": "Raman and infrared", "gruneisen_parameter": 1.96, "slope_cm-1_per_GPa": 6.6, "kinetic_energy_and_motion": "O 99%; stretches Zr–O"}, {"frequency_cm-1": 465, "symmetry": "A″", "allowed_in": "Raman and infrared", "gruneisen_parameter": 1.87, "slope_cm-1_per_GPa": 6.3, "kinetic_energy_and_motion": "O 99%; stretches Zr–O"}, {"frequency_cm-1": 482, "symmetry": "A′", "allowed_in": "Raman and infrared", "gruneisen_parameter": 1.61, "slope_cm-1_per_GPa": 5.6, "kinetic_energy_and_motion": "O 98%; stretches Zr–O"}, {"frequency_cm-1": 482, "symmetry": "A″", "allowed_in": "Raman and infrared", "gruneisen_parameter": 2.05, "slope_cm-1_per_GPa": 7.1, "kinetic_energy_and_motion": "O 99%; stretches Zr–O"}, {"frequency_cm-1": 495, "symmetry": "A″", "allowed_in": "Raman and infrared", "gruneisen_parameter": 1.97, "slope_cm-1_per_GPa": 7.0, "kinetic_energy_and_motion": "O 99%; stretches Zr–O"}, {"frequency_cm-1": 496, "symmetry": "A′", "allowed_in": "Raman and infrared", "gruneisen_parameter": 1.59, "slope_cm-1_per_GPa": 5.7, "kinetic_energy_and_motion": "O 99%; stretches Zr–O"}, {"frequency_cm-1": 546, "symmetry": "A″", "allowed_in": "Raman and infrared", "gruneisen_parameter": 1.72, "slope_cm-1_per_GPa": 6.8, "kinetic_energy_and_motion": "O 100%; stretches Zr–O"}, {"frequency_cm-1": 550, "symmetry": "A′", "allowed_in": "Raman and infrared", "gruneisen_parameter": 1.68, "slope_cm-1_per_GPa": 6.7, "kinetic_energy_and_motion": "O 100%; stretches Zr–O"}, {"frequency_cm-1": 636, "symmetry": "A″", "allowed_in": "Raman and infrared", "gruneisen_parameter": 1.71, "slope_cm-1_per_GPa": 7.9, "kinetic_energy_and_motion": "O 99%; stretches Zr–O"}, {"frequency_cm-1": 758, "symmetry": "A′", "allowed_in": "Raman and infrared", "gruneisen_parameter": 1.02, "slope_cm-1_per_GPa": 5.6, "kinetic_energy_and_motion": "O 100%; stretches Zr–O"}, {"frequency_cm-1": 778, "symmetry": "A″", "allowed_in": "Raman and infrared", "gruneisen_parameter": 1.18, "slope_cm-1_per_GPa": 6.7, "kinetic_energy_and_motion": "O 100%; stretches Zr–O"}], "bulk_modulus_GPa": 138, "percent_change_of_axes_for_1_percent_of_volume": {"a": 0.28, "b": 0.44, "c": 0.28}}, "ground_state": {"method": "r²SCAN", "program": "dft", "energy_above_hull_meV_per_atom": 57, "magnetic_order": "none"}, "notes_on_the_results": {"notes": ["A separate calculation of its harmonic spectrum, by frozen waves, found no imaginary mode at its own wavevectors.", "The remaining notes are on the crystal's structure and ground state.", "In r²SCAN, a gap as narrow as this crystal's is often half the real one, or less."]}, "run_times": {"this_property": ["r²SCAN relaxation in a fixed cell, 7 runs (19 atoms, 150 k-points): from 18 s (1 step) to 59 s (6 steps) on 16 vCPUs (AMD EPYC), summing to 4.5 min.", "r²SCAN DFPT Γ-point phonons with their ground state, 3 runs (19 atoms, 150 k-points): 1.7 to 1.9 min each on 16 vCPUs (AMD EPYC), summing to 5.5 min.", "Together these used 2.7 vCPU-hours."]}}